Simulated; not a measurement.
{"formula": "TiPd5Ge", "space_group": "P4/mmm", "property": "band gap", "method": {"name": "HSE06, without phonons or spin–orbit coupling", "program": "dft", "known_error": "In our tests HSE06 closed several narrow gaps, of up to 0.3 eV, and an optical one of 0.75 eV. A zero can also be false where the real crystal has a lower symmetry."}, "values": {"band_gap_eV": 0.0}, "structure": {"cell": {"a": 3.955, "c": 6.892}, "sites": [["Ti", "1a", 0, 0, 0], ["Pd", "1c", 0.5, 0.5, 0], ["Pd", "4i", 0, 0.5, 0.2764], ["Ge", "1d", 0.5, 0.5, 0.5]], "relaxed_in": "r²SCAN", "starting_structure": "a calculated one, made by putting other elements into a structure from the Materials Project or the Crystallography Open Database and relaxing it with the learned potential PET-OMat"}, "ground_state": {"method": "r²SCAN", "program": "dft", "energy_above_hull_meV_per_atom": 0, "band_gap_eV": 0.0, "magnetic_order": "none"}, "run_times": {"this_property": ["HSE06 single point with band energies (7 atoms, 128 k-points, bands at 6 k-points): 15 s on 16 vCPUs (AMD EPYC)."]}}